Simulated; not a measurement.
{"formula": "C20H30N2O6P2", "space_group": "P-1", "property": "refractive index and optical absorption", "method": {"name": "r²SCAN+rVV10 by independent particles, moved to HSE06's gap, without excitons, local fields, phonons or spin–orbit coupling", "program": "dft", "known_error": "In our tests on three crystals of molecules or rare-gas atoms the refractive index was 6 to 9% too high, partly because their relaxed cells are denser than the measured ones."}, "notes": ["Local fields, which are strong in a molecule or a molecular ion, would lower the index most along its bonds, and can halve the birefringence, though they hardly changed a carbonate's.", "The onsets rest on HSE06's gap, which is too narrow in such crystals, and leave out excitons, which lower a real edge and so take back much of that error, or reverse it. In our two tests, that gap lay 0.3 and 0.4 eV above the measured edge of absorption.", "Coordinates of k are in the reciprocal axes of the conventional cell.", "The remaining notes are on the crystal's structure and ground state.", "In a crystal of molecules, the gap in r²SCAN+rVV10 was typically 35 to 45% narrower than by G₀W₀ in our tests."], "caution": "Some of these results are doubtful; see the notes after them.", "structure": {"cell": {"a": 7.244, "b": 8.343, "c": 9.474, "alpha": 95.02, "beta": 96.85, "gamma": 106.81}, "sites": [["C", "2i", 0.0016, 0.195, 0.2286], ["C", "2i", 0.0834, 0.8711, 0.3791], ["C", "2i", 0.0916, 0.7682, 0.2583], ["C", "2i", 0.1552, 0.9184, 0.8861], ["C", "2i", 0.2724, 0.7547, 0.2327], ["C", "2i", 0.2679, 0.5227, 0.5884], ["C", "2i", 0.2891, 0.6417, 0.1065], ["C", "2i", 0.3885, 0.5722, 0.7349], ["C", "2i", 0.4142, 0.9495, 0.4476], ["C", "2i", 0.4362, 0.8482, 0.3293], ["H", "2i", 0.0497, 0.7955, 0.6682], ["H", "2i", 0.0401, 0.2979, 0.8158], ["H", "2i", 0.0555, 0.1153, 0.598], ["H", "2i", 0.1289, 0.1496, 0.2431], ["H", "2i", 0.1057, 0.9151, 0.9905], ["H", "2i", 0.1193, 0.5238, 0.5971], ["H", "2i", 0.1759, 0.6322, 0.016], ["H", "2i", 0.19, 0.0488, 0.8633], ["H", "2i", 0.2889, 0.8822, 0.893], ["H", "2i", 0.2629, 0.3961, 0.5439], ["H", "2i", 0.3286, 0.4877, 0.8112], ["H", "2i", 0.3277, 0.6099, 0.5143], ["H", "2i", 0.4014, 0.7014, 0.7782], ["H", "2i", 0.4311, 0.6866, 0.07], ["H", "2i", 0.4194, 0.1565, 0.6853], ["P", "2i", 0.2684, 0.4282, 0.1383], ["O", "2i", 0.0636, 0.3678, 0.1921], ["O", "2i", 0.2931, 0.3241, 0.0116], ["O", "2i", 0.4158, 0.4353, 0.278], ["N", "2i", 0.2396, 0.9601, 0.4727]], "relaxed_in": "r²SCAN+rVV10", "starting_structure": "a measured one from the Crystallography Open Database"}, "values": {"refractive_index_at_long_wavelengths": 1.67, "electronic_permittivity": 2.79, "refractive_index_at_589_nm": 1.7, "refractive_index_at_589_nm_by_polarisation": {"at 38° from b": 1.54, "at 23° from a": 1.74, "at 52° from c": 1.82}, "birefringence_at_long_wavelengths": 0.232, "birefringence_at_589_nm": 0.274, "abbe_number": 26, "onset_of_direct_absorption_at_1_per_μm_eV": 4.49, "onset_above_band_gap_eV": 0.08, "onset_of_direct_absorption_at_10_per_μm_eV": 4.54, "direct_absorption_at_589_nm_per_μm": 0, "efficiency_of_an_ideal_solar_cell_0.5_μm_thick_by_direct_absorption_percent": 0.0}, "ground_state": {"method": "r²SCAN+rVV10", "program": "dft", "energy_above_hull_meV_per_atom": 168, "magnetic_order": "none"}, "notes_on_the_results": {"notes": ["Every transition is moved up by 0.84 eV, which makes the least direct gap 4.46 eV, as in HSE06. The band gap in HSE06 is 4.41 eV, and without phonons nothing is absorbed between the two.", "The transition across r²SCAN+rVV10's least direct gap, at the zone-boundary point k = (0, 0.5, −0.5), is weak: its Kane energy 2|p|²/m is 0.05 eV, as a mean over polarisations. The first transition at that point whose mean Kane energy is 1 eV or more lies 0.14 eV higher. But absorption is strong just above that gap, so the transition across the least direct gap doesn't describe the edge.", "Some polarisation reaches 1 per μm at 4.46 eV, but from 4.89 to 5.05 eV none does, and only at 5.59 eV do they all. The first polarisation lies at 42° from a and the last at 37° from c, 33° apart. In between, the strongest absorption falls back to 0.03 per μm, at 4.86 eV.", "Up to 11 eV, the mean ε₂, smoothed by 0.1 eV, has peaks of 4.2 at 4.6 eV, 3.2 at 5.7 eV, 1.8 at 6.3 eV and 1.0 at 7.2 eV.", "A weaker band lies below the main absorption, and the onset at 1 per μm may be either's.", "The remaining notes are on the crystal's structure and ground state.", "Its volume ends 5% smaller than in the measured structure from which it began. The calculation leaves out thermal and zero-point expansion."]}, "run_times": {"this_property": ["HSE06 single point with band energies (60 atoms, 12 k-points, bands at 7 k-points): 19 s on 16 vCPUs (AMD EPYC).", "r²SCAN+rVV10 single point with independent-particle optics (60 atoms, 36 k-points, 220 bands, k·p interpolation between the k-points): 42 s on 16 vCPUs (AMD EPYC).", "r²SCAN+rVV10 single point with independent-particle optics (60 atoms, 36 k-points, 1 k-point for the optics, 88 empty bands): 28 s on 16 vCPUs (AMD EPYC).", "Together these used 24 vCPU-minutes."]}}